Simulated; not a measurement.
{"formula": "Y2ScN3", "space_group": "P-3m1", "property": "point defect", "of": {"defect": "C on N's site", "site": ["N", "2d", "1/3", "2/3", 0.8458]}, "method": {"name": "HSE06 supercell at one k-point, with the atoms held where r²SCAN left them after a search in PBEsol, and corrected for its size", "program": "VASP 6.6.1, with our DFT code for the band gap and the permittivities, and pydefect 0.10.1 for the correction", "known_error": "Only two deep acceptors' levels were checked, which were 0.06 and 0.13 eV deeper than measured."}, "notes": ["VASP then ran HSE06 on six of the defect's structures and on the perfect cell, with the atoms held. Those are the states that were stable in r²SCAN or might become so, and the hybrid hasn't tested any other charge. The valence-band top is the perfect cell's highest level, moved by r²SCAN's step from its k-point to the true top, and the gap of 1.0 eV is HSE06's by our DFT code.", "Only the nearest neighbours are listed, so longer bonds may be left out."], "caution": "The crystal's structure or ground state is in some doubt; see the notes after the results.", "values": {"host_band_gap_eV": 0.99}, "structure": {"cell": {"a": 3.373, "c": 8.256}, "sites": [["Y", "2d", "1/3", "2/3", 0.3266], ["Sc", "1a", 0, 0, 0], ["N", "1b", 0, 0, 0.5], ["N", "2d", "1/3", "2/3", 0.8458]], "relaxed_in": "r²SCAN", "starting_structure": "a calculated one from the Open Quantum Materials Database"}, "ground_state": {"method": "r²SCAN", "program": "our DFT code", "energy_above_hull_meV_per_atom": 51, "magnetic_order": "none"}, "notes_on_the_results": {"notes": ["Charges from +3 to −1 were calculated, in a supercell of 54 atoms whose images lie 10.1 Å apart. There, at one mean-value k-point, away from Γ, VASP relaxed 21 defect structures with PBEsol, and then, with r²SCAN, the best at each charge that the defect held. A relaxation stops, often at its first step in the second functional, once it is predicted to gain under 4 meV more in the first or 8 meV in the second, and that gain is counted. One that runs out of steps may have up to 50 meV left. The size correction (after Kumagai and Oba) uses a static permittivity of 67 to 70 by axis. Of two sites it is on the one that is lowest at a charge of −1, by 0.21 eV in PBEsol. Its other charges were started only there, and on another site its levels may differ.", "As the Fermi level rises through the gap, the defect's charge goes from +3 to 0, then −1. (+3/0) lies 0.32 eV above the valence-band top and 0.67 eV below the conduction-band bottom. It takes more than one electron at once (negative U), and there the charge +2 lies 0.48 eV higher and +1 lies 0.13 eV higher. (0/−1) lies 0.58 eV above the valence-band top and 0.41 eV below the conduction-band bottom.", "Counting from the valence-band top, the study from r²SCAN's energies, in the same gap, has (+3/0) at 0.20 eV; (0/−1) at 0.62 eV.", "At a charge of −1, it has 3 Sc at 2.32 Å and 3 Y at 2.43 Å, where N had 3 Sc at 2.33 Å and 3 Y at 2.41 Å. At a charge of 0, with one unpaired electron and 47% of the atoms' spin on one C, it has 3 Sc at 2.36 to 2.39 Å and 3 Y at 2.44 to 2.48 Å, where N had 3 Sc at 2.33 Å and 3 Y at 2.41 Å. At a charge of +3, it has 1 N at 1.30 Å, 2 Sc at 2.39 Å and 1 Y at 2.46 Å, where N had 3 Sc at 2.33 Å and 3 Y at 2.41 Å (of which 2 Y are now 2.71 Å away and 1 Sc is now 2.54 Å away), and lies 0.3 Å off the site, and one N atom has moved 1.6 Å towards the defect's site.", "The remaining notes are on the crystal's structure and ground state.", "In r²SCAN, a gap as narrow as this crystal's is often half the real one, or less."]}, "run_times": {"this_property": ["Our DFT code, r²SCAN single point (6 atoms, 144 k-points): 4 s on 4 vCPUs (Intel Xeon 6975P-C).", "Our DFT code, HSE06 single point with band energies (6 atoms, 243 k-points, bands at 1 k-point): 21 s on 16 vCPUs (AMD EPYC).", "Our DFT code, r²SCAN single point with band energies (6 atoms, 243 k-points, bands at 4 k-points): 7 s on 4 vCPUs (Intel Xeon Platinum 8488C).", "Our DFT code, r²SCAN DFPT Γ-point phonons, permittivity and Born charges with their ground state (6 atoms, 243 k-points, 1,125-point k-mesh for the density and further k-points of its own for the field's response): 87 s on 4 vCPUs (AMD EPYC 9R45).", "pydefect, finite-size charge corrections, 30 runs: 1 to 3 s each on 4 vCPUs (AMD EPYC), summing to 62 s.", "Its runs, timed or not, include those on the perfect crystal, and the semilocal search for the defect's structures."]}}